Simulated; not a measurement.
{"material": "amorphous Pr₀.₉Ti₀.₁O₀.₉₄N₀.₄ on 4H-SiC", "family": "amorphous insulators on GaN and silicon carbide", "design": {"channel": "4H-SiC", "host": "Pr", "guest": "Ti", "share": 0.1, "nitrogen": 0.3}, "what": "band alignment of amorphous Pr₀.₉Ti₀.₁O₀.₉₄N₀.₄ on 4H-SiC(0001)", "method": "The line-up is the mean of 10 stacks in r²SCAN, and the insulator's edges are the median of 6 vibrating cells in dielectric-dependent PBE0. All were quenched with the learned potential PET-MAD. The channel's edges are HSE06's, with spin–orbit coupling. The code is our DFT code, but for the channel's lattice and spin–orbit shift and the permittivity, which are VASP's. The interfaces are abrupt, with no interlayer. A stack has a gap if r²SCAN gives it over 0.3 eV at its one k-point. The others are averaged in, and the barriers are unsound if they are the majority. The optical permittivity is from r²SCAN in VASP.", "check_against_measurements": {"summary": "Barriers for holes were compared with 18 photoemission values from three groups, mostly of simple oxides on GaN. A change of insulator within one group's values was 0.63 eV off, against 1.03 eV for predicting no change, but among the metal oxides alone it was hardly better than predicting no change. Barriers for electrons failed the same check (1.6 eV off, no better than no change), and oxynitrides, the interface's own dipole and the other properties are unchecked.", "properties": {"barrier for holes": {"bar": "missed, with an error in a change of 0.63 eV, where 0.5 was allowed and predicting no change gives 1.03", "least_change_taken_as_resolved": "0.65 eV"}}, "failed": {"barrier for electrons": "an error in a change of 1.63 eV, against a bar of 0.50 and 1.60 for predicting no change"}}, "known_limit": "Against 12 measured cases on GaN and SiC, ten of this method's conduction edges were within about 0.8 eV, as often high as low. MgO's was about 3 eV too low, and that of an oxide of Al and Ti 1.5 eV too high. So a change in the barrier for electrons between insulators was no better than predicting none. Where our DFT code holds a lanthanide's 4f shell in the core, it uses pslibrary's PAW files with an added f projector. That projector was set by agreement with VASP, so a repeat in VASP isn't wholly independent.", "caveats": ["The learned potential treated Pr as La. DFT has Pr with its 4f shell in the core, so the edges leave out any 4f levels.", "By our own rule, a cell is partly crystallised if its cations' strongest Bragg peak is over half a perfect crystal's. Glassy ones have 0.15 to 0.4 of it, and some lie between.", "The hybrid's gaps of these glasses can miss those of real films by about 2 eV either way. Silica's is 9.9 eV against a measured 8.9 (Afanas'ev and Stesmans, 2000), and MgO's barriers on GaN are 2.3 eV for holes and 0.1 for electrons, against a measured 1.2 and 2.8 (Supardan and colleagues, 2019)."], "percent_of_stacks_with_a_gap": 100.0, "channel_gap_ev": 3.137, "values": {"electron_barrier_ev": -0.377, "hole_barrier_ev": 0.497, "insulator_gap_ev": 3.257, "density_g_cm3": 5.886, "optical_permittivity": 4.932}, "standard_errors_of_sampling": {"electron_barrier_ev": 0.126, "hole_barrier_ev": 0.102, "insulator_gap_ev": 0.11, "density_g_cm3": 0.056, "optical_permittivity": 0.054}, "partly_crystallised_but_counted_with_the_rest": {"stacks": "0 of 10", "cells_of_the_glass": "0 of 6"}, "definitions": "The barrier for holes is the channel's valence edge less the insulator's, and that for electrons is the insulator's conduction edge less the channel's. By our own rule, the glass's valence edge passes over one filled level for every 20 anions, which in oxides usually puts it 0.2 to 0.7 eV under the highest, and with nitrogen can put it further. Its conduction edge passes over up to as many empty levels that are spread over fewer than ten atoms.", "run_times": ["r²SCAN and HSE06 on the channel's crystal in our DFT code (8 atoms): 8 s on 16 vCPUs (Intel Xeon).", "melt, quench and vibrations of the glass with PET-MAD, 6 runs (94 atoms): 745 to 2,291 s each on 4 vCPUs (AMD EPYC, Intel Xeon).", "r²SCAN relaxation of the glass in our DFT code, 6 runs (94 atoms): 591 to 1,099 s each on 16 vCPUs (Intel Xeon).", "levels of the glass in our DFT code, once with HSE06 and twice with dielectric-dependent PBE0, 6 runs (94 atoms): 451 to 552 s each on 16 vCPUs (Intel Xeon).", "melt and quench of the insulator on the channel with PET-MAD, 10 runs (270 atoms): 620 to 3,597 s each on 16 vCPUs (AMD EPYC, Intel Xeon).", "r²SCAN relaxation of the stack in our DFT code, 10 runs (366 atoms): 353 to 1,117 s each on 16 vCPUs (AMD EPYC, Intel Xeon)."]}